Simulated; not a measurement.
{"formula": "AgPtF6", "space_group": "P-1", "property": "phonon spectrum", "method": {"name": "harmonic phonons by finite displacements in r²SCAN", "program": "The DFT code for the forces and phonopy 4.13 for the interpolation, with our own scripts for the force constants and sums", "known_error": "In our tests of r²SCAN on magnetic insulators, mostly with a U, the highest optical frequency at Γ, without any longitudinal shift, was typically 1% from the measured one and at worst 35% (17 crystals), and the entropy, which lacks the spins' part, up to 22% too low (4)."}, "notes": ["The force constants are from frozen waves at 8 distinct wavevectors, on a superlattice that is at least 10 Å across.", "The sums over the modes are given whether or not the crystal survives to each temperature, and leave out anharmonicity, thermal expansion and the spins' part.", "An instability between the calculated wavevectors could be missed, as could a weak one to a uniform strain.", "The Debye temperature is that of a Debye spectrum with the same mean frequency, and can lie far from the usual one, which rests on the sound waves.", "Wavevectors q are in the reciprocal axes of the conventional cell.", "The values leave out spin–orbit coupling.", "The remaining notes are on the crystal's structure and ground state.", "The ground state's two gaps alone don't show whether spin–orbit coupling has inverted the bands.", "r²SCAN can choose the wrong magnetic order, or give one to a crystal that really has none."], "caution": "Some of these results are doubtful; see the notes after them.", "values": {"has_imaginary_modes": false, "highest_frequency_cm-1": 614, "optical_frequencies_at_gamma_cm-1": [36, 62, 69, 75, 94, 95, 108, 111, 113, 117, 141, 147, 151, 171, 176, 214, 216, 216, 222, 229, 230, 236, 240, 243, 250, 253, 288, 302, 307, 315, 340, 352, 357, 517, 521, 540, 549, 558, 558, 563, 576, 589, 595, 597, 613], "frequencies_at_zone_boundary_cm-1": {"q = (0, 0, 1/2)": [23, 25, 33, 36, 52, 52, 81, 89, 93, 100, 120, 121, 133, 137, 143, 145, 178, 180, 214, 216, 219, 220, 230, 232, 237, 238, 246, 252, 258, 261, 309, 314, 327, 332, 352, 356, 521, 523, 536, 545, 557, 561, 572, 574, 592, 593, 611, 613], "q = (0, 1/2, 0)": [34, 48, 54, 54, 59, 67, 78, 82, 97, 97, 99, 105, 115, 132, 139, 143, 161, 175, 208, 212, 218, 226, 235, 236, 241, 243, 245, 258, 263, 266, 306, 312, 325, 330, 353, 360, 522, 523, 536, 549, 555, 560, 574, 575, 596, 598, 605, 608], "q = (1/2, 0, 0)": [38, 49, 53, 59, 60, 67, 82, 90, 96, 101, 103, 110, 111, 131, 141, 148, 157, 170, 212, 215, 220, 222, 226, 230, 236, 240, 248, 259, 267, 268, 303, 308, 332, 333, 355, 357, 522, 523, 541, 548, 556, 557, 572, 576, 597, 598, 604, 606], "q = (0, 1/2, 1/2)": [40, 50, 53, 56, 65, 73, 78, 78, 83, 88, 97, 109, 120, 133, 144, 147, 153, 181, 198, 214, 220, 232, 233, 236, 237, 239, 247, 259, 260, 290, 295, 301, 325, 336, 352, 363, 520, 526, 531, 552, 560, 560, 569, 577, 594, 598, 606, 609], "q = (1/2, 0, 1/2)": [40, 50, 55, 60, 69, 74, 78, 84, 87, 88, 102, 108, 124, 138, 142, 144, 152, 182, 198, 214, 223, 223, 226, 233, 236, 244, 248, 256, 258, 289, 291, 310, 323, 335, 356, 359, 516, 528, 539, 553, 556, 560, 568, 575, 597, 599, 604, 606], "q = (1/2, 1/2, 1/2)": [46, 47, 58, 60, 60, 70, 78, 87, 92, 97, 100, 107, 114, 121, 144, 145, 164, 171, 205, 207, 224, 225, 228, 230, 238, 242, 247, 255, 268, 272, 301, 311, 332, 340, 351, 357, 523, 523, 541, 553, 555, 559, 573, 577, 591, 600, 604, 605], "q = (1/2, 1/2, 0)": [49, 54, 55, 56, 67, 72, 79, 83, 86, 89, 97, 112, 116, 129, 138, 146, 153, 189, 193, 216, 217, 223, 231, 234, 235, 242, 244, 259, 261, 289, 290, 312, 323, 342, 350, 360, 521, 522, 538, 553, 558, 559, 572, 577, 594, 598, 600, 610]}, "dispersion_cm-1": {"(ζ, 0, 0)": {"ζ = 0": [0, 0, 0, 36, 62, 69, 75, 94, 95, 108, 111, 113, 117, 141, 147, 151, 171, 176, 214, 216, 216, 222, 229, 230, 236, 240, 243, 250, 253, 288, 302, 307, 315, 340, 352, 357, 517, 521, 540, 549, 557, 558, 563, 576, 589, 595, 597, 613], "ζ = 1/4*": [21, 30, 43, 54, 57, 74, 75, 86, 97, 103, 107, 116, 123, 131, 144, 149, 166, 173, 213, 215, 219, 221, 230, 230, 232, 238, 249, 253, 258, 277, 306, 311, 318, 340, 352, 357, 520, 522, 542, 548, 553, 558, 566, 578, 593, 598, 600, 610], "ζ = 1/2": [38, 49, 53, 59, 60, 67, 82, 90, 96, 101, 103, 110, 111, 131, 141, 148, 157, 170, 212, 215, 220, 222, 226, 230, 236, 240, 248, 259, 267, 268, 303, 308, 332, 333, 355, 357, 522, 523, 541, 548, 556, 557, 572, 576, 597, 598, 604, 606]}, "(0, ζ, 0)": {"ζ = 0": [0, 0, 0, 36, 62, 69, 75, 94, 95, 108, 111, 113, 117, 141, 147, 151, 171, 176, 214, 216, 216, 222, 229, 230, 236, 240, 243, 250, 253, 288, 302, 307, 315, 340, 352, 357, 517, 521, 540, 549, 557, 558, 563, 576, 589, 595, 597, 613], "ζ = 1/4*": [23, 30, 44, 47, 62, 70, 76, 88, 94, 100, 107, 111, 114, 133, 145, 150, 166, 176, 209, 215, 221, 225, 229, 231, 238, 240, 243, 255, 259, 276, 303, 315, 318, 336, 352, 359, 519, 524, 537, 550, 553, 559, 570, 576, 595, 597, 600, 609], "ζ = 1/2": [34, 48, 54, 54, 59, 67, 78, 82, 97, 97, 99, 105, 115, 132, 139, 143, 161, 175, 208, 212, 218, 226, 235, 236, 241, 243, 245, 258, 263, 266, 306, 312, 325, 330, 353, 360, 522, 523, 536, 549, 555, 560, 574, 575, 596, 598, 605, 608]}, "(0, 0, ζ)": {"ζ = 0": [0, 0, 0, 36, 62, 69, 75, 94, 95, 108, 111, 113, 117, 141, 147, 151, 171, 176, 214, 216, 216, 222, 229, 230, 236, 240, 243, 250, 253, 288, 302, 307, 315, 340, 352, 357, 517, 521, 540, 549, 557, 558, 563, 576, 589, 595, 597, 613], "ζ = 1/4*": [13, 16, 28, 34, 50, 72, 75, 82, 100, 105, 115, 118, 123, 142, 145, 146, 175, 178, 214, 216, 217, 222, 229, 231, 237, 241, 243, 250, 254, 275, 307, 314, 317, 338, 352, 357, 519, 522, 537, 549, 555, 560, 568, 575, 590, 594, 603, 614], "ζ = 1/2": [23, 25, 33, 36, 52, 52, 81, 89, 93, 100, 120, 121, 133, 137, 143, 145, 178, 180, 214, 216, 219, 220, 230, 232, 237, 238, 246, 252, 258, 261, 309, 314, 327, 332, 352, 356, 521, 523, 536, 545, 557, 561, 572, 574, 592, 593, 611, 613]}}, "density_of_states": {"bin_width_cm-1": 40, "percent_of_modes": [3, 11, 12, 8, 4, 15, 9, 6, 7, 0, 0, 0, 1, 11, 9, 5]}, "mean_frequency_cm-1": 279, "mean_frequency_by_element_cm-1": {"Ag": 133, "Pt": 191, "F": 318}, "debye_temperature_of_the_mean_frequency_K": 535, "widest_gap_cm-1": 153, "branch_groups": [{"branches": 36, "range_cm-1": [0, 363], "kinetic_energy_percent": {"F": 70, "Ag": 17, "Pt": 14}}, {"branches": 8, "range_cm-1": [516, 580], "kinetic_energy_percent": {"F": 91}}, {"branches": 4, "range_cm-1": [589, 614], "kinetic_energy_percent": {"F": 90}}], "zero_point_energy_meV_per_atom": 51.8, "vibrational_free_energy_meV_per_atom": {"50 K": 51, "100 K": 48, "200 K": 33, "298 K": 9, "600 K": -102, "1000 K": -306}, "vibrational_entropy_J_per_K_mol_atoms": {"50 K": 3.5, "100 K": 9.2, "200 K": 19.2, "298 K": 26.9, "600 K": 42.6, "1000 K": 54.9}, "isochoric_heat_capacity_J_per_K_mol_atoms": {"50 K": 5.6, "100 K": 11.2, "200 K": 17.7, "298 K": 20.7, "600 K": 23.7, "1000 K": 24.5}, "isochoric_specific_heat_at_298_K_J_per_g_K": 0.398, "mean_on_site_force_constant_N_per_m": {"Ag": 158, "Pt": 842, "F": 150}, "rms_displacement_along_one_axis_at_298_K_Å": null, "rms_displacement_along_one_axis_at_0_K_Å": null, "rms_displacement_by_axis_at_298_K_Å": null}, "structure": {"cell": {"a": 5.009, "b": 5.062, "c": 10.194, "alpha": 77.09, "beta": 77.55, "gamma": 60.73}, "sites": [["Ag", "1a", 0, 0, 0], ["Ag", "1h", 0.5, 0.5, 0.5], ["Pt", "2i", 0.2013, 0.2867, 0.2497], ["F", "2i", 0.0796, 0.6653, 0.8677], ["F", "2i", 0.1356, 0.4332, 0.634], ["F", "2i", 0.1516, 0.9529, 0.3623], ["F", "2i", 0.2659, 0.6228, 0.1367], ["F", "2i", 0.4669, 0.9833, 0.8657], ["F", "2i", 0.49, 0.2275, 0.3667]], "relaxed_in": "r²SCAN", "starting_structure": "a calculated one from the Materials Cloud three-dimensional crystals database, as copied in the data set Massive Atomic Diversity"}, "ground_state": {"method": "r²SCAN", "program": "dft", "energy_above_hull_meV_per_atom": 0, "magnetic_order": "ferromagnetic"}, "notes_on_the_results": {"notes": ["No Born charges could be had, so the LO–TO splitting is left out near Γ, and the top of each band of modes may be too low. So may the highest frequency, and any gap between the bands may be too wide or not be real.", "No mode is imaginary at the wavevectors that were calculated. Between them the interpolation dips to 4i cm⁻¹ in a few modes, which is probably its own error.", "The zone's boundary is listed only where a wave doubles the cell. The softest mode there has 51% of its kinetic energy on Pt, 31% on F and 18% on Ag, and moves the atoms mostly along a.", "The displacements are unsettled and may be far off, and the sums at 50 to 200 K are less sure than the rest, since they rest on the longest waves, which the interpolation makes too soft.", "The forces are those of its calculated ferromagnetic order at 0 K.", "The dispersion's lines are in the reciprocal axes of the conventional cell, and run from Γ up to the wave that doubles the primitive cell. A point with * is interpolated, which is least sure for the lowest branches, and can make a real mode imaginary. Here the interpolation may well make the lowest modes too soft. Without the LO–TO splitting, its longitudinal modes may be too low at ζ = 0, and any interpolated point is less sure.", "The remaining notes are on the crystal's structure and ground state.", "Without a U, the gap in r²SCAN of a compound with moments on an open d shell can be several times too narrow."]}, "run_times": {"this_property": ["r²SCAN single point, 236 runs (spin-polarised): from 36 s (16 atoms, 256 k-points) to 3.3 min (32 atoms, 128 k-points) on 16 vCPUs, summing to 6.1 h.", "PBEsol+U single point, 2 runs (16 atoms, 60 k-points, spin-polarised): 23 to 25 s each on 4 vCPUs (AMD EPYC).", "PBEsol+U single point (8 atoms, 840 k-points, spin-polarised): 31 s on 16 vCPUs (AMD EPYC).", "PBEsol+U search for the lowest filling of the orbitals (16 atoms, 12 k-points, spin-polarised, light settings): 70 s on 4 vCPUs (AMD EPYC).", "PBEsol+U relaxation, 3 runs (16 atoms, spin-polarised): from 32 s (96 k-points, 9 steps) to 59 s (400 k-points, 2 steps) on 16 vCPUs (AMD EPYC), summing to 2.4 min.", "PBEsol+U single point with band energies, 3 runs (8 atoms, 840 k-points, spin-polarised): from 23 s (bands at 52 k-points) to 29 s (bands at 532 k-points) on 16 vCPUs (AMD EPYC), summing to 78 s.", "phonopy, phonon spectrum and thermal properties from given force constants (16 atoms): 5 s on 4 vCPUs (Intel Xeon).", "phonopy, phonon density of states from given force constants (16 atoms): 3 s on 4 vCPUs (Intel Xeon).", "phonopy, phonon dispersion from given force constants (16 atoms): 2 s on 4 vCPUs (Intel Xeon).", "Together these used 99 vCPU-hours."]}}